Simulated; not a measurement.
{"formula": "SrCaGa4O8", "space_group": "Imm2", "property": "electronic permittivity and Born charges", "method": {"name": "HSE06 perturbation theory, with the ions held, on the structure from r²SCAN", "program": "dft", "known_error": "In our tests of HSE06 on 19 crystals without moments, the electronic permittivity was typically 2% from the measured one, and at worst 35% too low."}, "notes": ["The indices and the reflectance, at normal incidence, hold well below the gap and above the vibrations, and the polarisability is by Clausius and Mossotti's relation. A single permittivity is a mean over directions, and the single index and the reflectance follow from the mean electronic permittivity. The principal indices are listed lowest first, and the birefringence is their spread.", "Tensors have x along a and y in the plane of a and b, and a Born tensor is that of the atom at its site's listed position, with a row for each direction of the field. An element's sites are numbered in the structure's order.", "The structure's stability wasn't tested in HSE06.", "The remaining notes are on the crystal's structure and ground state.", "The gap in r²SCAN is typically 20 to 30% too narrow, by our tests."], "values": {"electronic_permittivity": 3.12, "refractive_index": 1.77, "principal_refractive_indices": [1.734, 1.78, 1.784], "birefringence": 0.051, "reflectance_below_the_gap": 0.077, "electronic_polarisability_Å3_per_formula_unit": 18.7, "electronic_permittivity_tensor": [[3.01, 0, 0], [0, 3.18, 0], [0, 0, 3.17]], "born_charges_e": [{"site": "Sr", "mean": 2.55, "tensor": [[2.84, 0, 0], [0, 2.43, 0], [0, 0, 2.37]]}, {"site": "Ca", "mean": 2.42, "tensor": [[2.37, 0, 0], [0, 2.51, 0], [0, 0, 2.38]]}, {"site": "Ga", "mean": 2.66, "tensor": [[2.48, -0.1, -0.3], [0.06, 2.74, 0.18], [0.02, -0.22, 2.77]]}, {"site": "O1", "mean": -1.95, "tensor": [[-1.69, 0, 0.27], [0, -2.38, 0], [0.24, 0, -1.79]]}, {"site": "O2", "mean": -1.96, "tensor": [[-2.63, 0, 0], [0, -1.64, -0.21], [0, -0.09, -1.61]]}, {"site": "O3", "mean": -1.95, "tensor": [[-1.62, 0.35, 0.2], [0.25, -1.96, -0.23], [0.09, -0.18, -2.26]]}]}, "structure": {"cell": {"a": 8.07, "b": 9.107, "c": 5.145}, "sites": [["Sr", "2a", 0, 0, 0], ["Ca", "2b", 0, 0.5, 0.4374], ["Ga", "8e", 0.2124, 0.333, 0.9683], ["O", "4c", 0.1871, 0, 0.5943], ["O", "4d", 0, 0.3252, 0.0955], ["O", "8e", 0.2104, 0.3398, 0.6103]], "relaxed_in": "r²SCAN", "starting_structure": "a calculated one, made by putting other elements into a structure from the Materials Project or the Crystallography Open Database and relaxing it with the learned potential PET-OMat"}, "ground_state": {"method": "r²SCAN", "program": "dft", "energy_above_hull_meV_per_atom": 12, "magnetic_order": "none"}, "run_times": {"this_property": ["HSE06 single point (14 atoms, 3×3×3 k-mesh): 14 s on 16 vCPUs (AMD EPYC).", "HSE06 DFPT permittivity and Born charges with their ground state (14 atoms, 3×3×3 k-mesh, further k-points of its own for the field's response): 54 s on 16 vCPUs (AMD EPYC).", "Together these used 18 vCPU-minutes."]}}